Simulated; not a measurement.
{"formula": "Eu4OBr6", "space_group": "P6_3mc", "property": "electronic permittivity and Born charges", "method": {"name": "HSE06 perturbation theory, with the ions held, on the structure from r²SCAN+rVV10, in its magnetic order", "program": "dft", "known_error": "In our tests of HSE06 on 15 magnetic insulators, beside four in which it gave no value or didn't finish, the electronic permittivity was typically 6% from the measured one, and no crystal's mean error was much over 10%, except in two compounds of Eu, whose values were 20 and 51% too high."}, "notes": ["The indices and the reflectance, at normal incidence, hold well below the gap and above the vibrations, and the polarisability is by Clausius and Mossotti's relation. A single permittivity is a mean over directions, and the single index and the reflectance follow from the mean electronic permittivity. The principal indices are listed lowest first, and the birefringence is their spread.", "Tensors have x along a and y in the plane of a and b, and a Born tensor is that of the atom at its site's listed position, with a row for each direction of the field. An element's sites are numbered in the structure's order.", "The structure's stability wasn't tested in HSE06.", "The remaining notes are on the crystal's structure and ground state.", "r²SCAN can make the volume of a compound of divalent Eu 5% too small.", "r²SCAN puts europium's filled 4f states too high, so the real gap may be much wider than r²SCAN's.", "r²SCAN+rVV10 can choose the wrong magnetic order, or give one to a crystal that really has none."], "caution": "Some of these results are doubtful; see the notes after them.", "structure": {"cell": {"a": 9.734, "c": 7.421}, "sites": [["Eu", "2b", "1/3", "2/3", 0], ["Eu", "6c", 0.2002, 0.7998, 0.4151], ["O", "2b", "1/3", "2/3", 0.3149], ["Br", "6c", 0.1376, 0.8624, 0.028], ["Br", "6c", 0.4668, 0.5332, 0.7102]], "relaxed_in": "r²SCAN+rVV10", "starting_structure": "a measured one from the Crystallography Open Database"}, "values": {"electronic_permittivity": 3.75, "refractive_index": 1.94, "principal_refractive_indices": [1.931, 1.931, 1.95], "birefringence": 0.019, "reflectance_below_the_gap": 0.102, "electronic_polarisability_Å3_per_formula_unit": 34.8, "electronic_permittivity_tensor": [[3.73, 0, 0], [0, 3.73, 0], [0, 0, 3.8]], "born_charges_e": [{"site": "Eu1", "mean": 2.58, "tensor": [[2.33, 0, 0], [0, 2.33, 0], [0, 0, 3.09]]}, {"site": "Eu2", "mean": 2.56, "tensor": [[2.6, -0.03, -0.17], [-0.03, 2.56, 0.1], [-0.16, 0.09, 2.51]]}, {"site": "O", "mean": -2.57, "tensor": [[-2.54, 0, 0], [0, -2.54, 0], [0, 0, -2.63]]}, {"site": "Br1", "mean": -1.26, "tensor": [[-1.15, -0.24, -0.13], [-0.24, -1.43, 0.08], [-0.12, 0.07, -1.19]]}, {"site": "Br2", "mean": -1.31, "tensor": [[-1.28, 0.11, -0.07], [0.11, -1.16, 0.04], [-0.09, 0.05, -1.48]]}]}, "ground_state": {"method": "r²SCAN+rVV10", "program": "dft", "energy_above_hull_meV_per_atom": 0, "magnetic_order": "ferromagnetic"}, "notes_on_the_results": {"notes": ["Where the gap without exact exchange is narrow or closed, as it is here, HSE06's electronic permittivity can be far off."]}, "run_times": {"this_property": ["HSE06 single point (22 atoms, 3×3×3 k-mesh, spin-polarised): 1.7 min on 16 vCPUs (AMD EPYC).", "HSE06 DFPT permittivity and Born charges with their ground state (22 atoms, 3×3×3 k-mesh, further k-points of its own for the field's response, spin-polarised): 15 min on 32 vCPUs (AMD EPYC).", "Together these used 8.6 vCPU-hours."]}}